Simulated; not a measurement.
{"formula": "Pb2ZrTiO6", "space_group": "P4mm", "property": "quasiparticle band gap", "method": {"name": "G₀W₀ from r²SCAN with the DFT code's correction for the incomplete basis, without phonons or spin–orbit coupling, but for the values that name the coupling", "program": "The DFT code, with the basis correction from", "known_error": "In our tests on 28 compounds of Ti, V or Cr, G₀W₀ from r²SCAN with the basis correction and the self-energy's diagonal alone missed 9 measured band gaps by 0.3 eV on average (by 6% in the median) and by 0.9 at worst, and was too wide in 7 and too narrow in 2. It lay from 0.27 eV below to 2.61 eV above the 19 measured optical gaps, which excitons can lower, and differed from them by 32% in the median. Spin–orbit coupling was included in 24 of those tests."}, "notes": ["The quasiparticles' weights and the gaps between the same states are interpolated between the mesh's points, where other states can leak into them, and so are only rough.", "For the gap with spin–orbit coupling, each band edge is moved as the coupling moves it in r²SCAN.", "Excitons absorb light below this gap: by some tens of meV in a covalent semiconductor, by up to several tenths of an eV in an oxide, and by 1 to 4 eV where molecular ions or separate groups, such as NO₂⁻ or VO₄³⁻, hold them."], "caution": "Some of these results are doubtful; see the notes after them.", "structure": {"cell": {"a": 5.646, "c": 4.324}, "sites": [["Pb", "2c", 0.5, 0, 0], ["Zr", "1a", 0, 0, 0.4384], ["Ti", "1b", 0.5, 0.5, 0.4486], ["O", "1a", 0, 0, 0.8948], ["O", "1b", 0.5, 0.5, 0.8516], ["O", "4d", 0.2584, 0.2584, 0.3537]], "relaxed_in": "r²SCAN", "starting_structure": "a calculated one from the Materials Project"}, "values": {"band_gap_eV": 3.81, "gap_type": "indirect", "valence_top_at": "M", "conduction_bottom_at": "Z", "least_direct_gap_eV": 4.27, "least_direct_gap_at": "M", "numerical_error_eV": 0.36, "quasiparticle_weight_at_valence_top": 0.77, "quasiparticle_weight_at_conduction_bottom": 0.83, "gap_between_the_same_states_in_r²SCAN_eV": 2.91, "gap_between_the_same_states_with_bare_exchange_eV": null, "band_gap_with_spin_orbit_eV": 3.64, "least_direct_gap_with_spin_orbit_eV": 3.97}, "ground_state": {"method": "r²SCAN", "program": "dft", "energy_above_hull_meV_per_atom": 21, "band_gap_eV": 2.8, "band_gap_with_spin_orbit_eV": 2.62, "magnetic_order": "none"}, "notes_on_the_results": {"notes": ["In r²SCAN, G₀W₀'s two edge states come out about 0.1 eV farther apart than r²SCAN's own band edges, either because they are other states or because their levels are interpolated.", "On 54 k-points, with the screening and the empty bands cut off at 100 eV, G₀W₀'s gap is an unconverged 3.30 eV between the final edge states. Extrapolating the mesh, from 16 and 54 points, changes that by +0.01 eV. The DFT code's own correction for the incomplete basis, taken from two further runs on that finer mesh, one without it and one with it and with the program's own choice of bands and screening cutoff, changes it by +0.51 eV. An edge lies between the mesh's points, where the correction is interpolated. The numerical error is about ±0.36 eV, mostly from interpolating between the mesh's k-points. The basis's share of that error isn't measured for this crystal, but is taken as 40% of the correction, and at least 0.25 eV.", "An edge lies at a k-point that only the coarser mesh has, so the gap with bare exchange isn't given.", "The compact d levels of Ti converge very slowly with the basis in GW, so where they form a band edge, the gap rests on the DFT code's correction for that basis, and may be off by a few tenths of an eV. Its accuracy isn't established for Ti, where the error may be larger.", "As is usual, this G₀W₀ takes only the self-energy's diagonal, and linearises the quasiparticle equation. The weights Z are from the runs without the basis correction.", "The DFT code gives the quasiparticle levels and their correction for the basis, and our own scripts extrapolate them in k-points and interpolate them onto a denser mesh of k-points."]}, "run_times": {"this_property": ["G₀W₀@r²SCAN quasiparticle energies with their ground state, 2 runs (10 atoms, 357 bands, 100 eV screening cutoff): 12 s (16 k-points) and 34 s (54 k-points) on 4 vCPUs (AMD EPYC).", "r²SCAN single point with band energies, 2 runs (10 atoms, 72 k-points): 4 s (bands at 2 k-points) and 5 s (bands at 11 k-points) on 4 vCPUs (AMD EPYC).", "G₀W₀@r²SCAN quasiparticle energies without the basis correction, with their ground state (10 atoms, 54 k-points, 357 bands, 100 eV screening cutoff): 84 s on 4 vCPUs (Intel Xeon).", "G₀W₀@r²SCAN quasiparticle energies with the basis correction, with their ground state (10 atoms, 54 k-points, 254 bands, 100 eV screening cutoff): 88 s on 4 vCPUs (Intel Xeon).", "r²SCAN+SOC single point with band energies (10 atoms, 72 k-points, with a search for the band edges over many further k-points): 3 s on one H100 GPU.", "Together these used 15 vCPU-minutes and 3 s of an H100."]}}